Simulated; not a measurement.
{"formula": "NiP3O9", "space_group": "P-1", "property": "orbital make-up of the electronic states", "method": {"name": "r²SCAN+U (U = 2.4 eV on Ni), with Löwdin's projections of the states", "program": "our DFT code", "known_error": "In our tests on eleven compounds of Cr to Ni, VASP's U, which acts on other orbitals than our DFT code's, gave the d states 1 to 9 points more of the valence edge, in one made the lowest empty state another band's, and moved the d states' centre up by up to 0.4 eV and the anion's p down by up to 0.6 in the five where those were compared, while another choice of orbitals often changes a share by 10 to 60% of itself."}, "notes": ["Our DFT code projects the states on free atoms' orbitals, made orthogonal by Löwdin's method, and our own script averages over energy, so counts and shares are approximate.", "A shell's centre is the mean energy of the middle 80% of its filled states, over all its element's atoms, and its marks are the means around their 10% and 90% points. Its count includes its share of the bonds, so a formally empty shell has one too.", "Energies are from the valence-band top, and states are counted down to −12 eV. A shell may have gaps between its marks, so its centre is a mean and needn't be a level. Weight in a distant band can pull a mark far out, and the centre too.", "The U lowers the filled states of the shell that it acts on and raises the empty ones, so these figures depend on its size.", "The shares of the highest filled and the lowest empty state are means over any states that are degenerate with them. Those within 0.3 eV can differ, since a flatter band nearby can outweigh that state.", "The rest of the states lies in shells that aren't named, such as most elements' outer s, or in no orbital, as between the atoms. Most metals' empty p shells aren't projected on, so their neighbours' counts and shares take in part of that weight.", "The remaining notes are on the crystal's structure and ground state.", "In our tests on oxides, the gap in r²SCAN with a U missed measured ones by 0.5 eV on average, and was about as often too wide as too narrow.", "r²SCAN+U can choose the wrong magnetic order, or give one to a crystal that really has none."], "caution": "Some of these results are doubtful; see the notes after them.", "structure": {"cell": {"a": 6.505, "b": 6.957, "c": 7.311, "alpha": 75.08, "beta": 86.63, "gamma": 88.52}, "sites": [["Ni", "2i", 0.1362, 0.0878, 0.1348], ["P", "2i", 0.1272, 0.7614, 0.5449], ["P", "2i", 0.3098, 0.3866, 0.7579], ["P", "2i", 0.3548, 0.9676, 0.7777], ["O", "2i", 0.0575, 0.2415, 0.3263], ["O", "2i", 0.1123, 0.8282, 0.3367], ["O", "2i", 0.1579, 0.3405, 0.9264], ["O", "2i", 0.1739, 0.9318, 0.9207], ["O", "2i", 0.2228, 0.5378, 0.5805], ["O", "2i", 0.3106, 0.8802, 0.6042], ["O", "2i", 0.3565, 0.2032, 0.6725], ["O", "2i", 0.4399, 0.0968, 0.156], ["O", "2i", 0.4981, 0.535, 0.182]], "relaxed_in": "r²SCAN+U (U = 2.4 eV on Ni)", "starting_structure": "a calculated one from the Alexandria database"}, "values": {"filled_shells": {"Ni 3d": {"electrons_per_atom": 8.1, "centre_eV": -2.08, "lower_mark_eV": -5.0, "upper_mark_eV": -0.3}, "P 3p": {"electrons_per_atom": 1.1, "centre_eV": -5.9, "lower_mark_eV": -10.4, "upper_mark_eV": -1.8}, "O 2p": {"electrons_per_atom": 5.0, "centre_eV": -3.18, "lower_mark_eV": -7.4, "upper_mark_eV": -0.6}}, "shares_within_0.3_eV_of_the_valence_band_top_percent": {"O 2p": 70, "Ni 3d": 26, "P 3p": 1, "the rest": 2}, "shares_within_0.3_eV_of_the_conduction_band_bottom_percent": {"O 2p": 88, "Ni 3d": 9, "P 3p": 2, "the rest": 2}, "shares_of_the_highest_filled_state_percent": {"O 2p": 64, "Ni 3d": 34, "P 3p": 1, "the rest": 2}, "shares_of_the_lowest_empty_state_percent": {"O 2p": 86, "Ni 3d": 11, "P 3p": 1, "the rest": 1}}, "ground_state": {"method": "r²SCAN+U", "program": "our DFT code", "energy_above_hull_meV_per_atom": 90, "magnetic_order": "antiferromagnetic"}, "notes_on_the_results": {"notes": ["What a shell has below the lowest energy that is counted, as in the 2s bands of N, O and F, is left out, so its count can be short. That limit may run through a band here, so the marks and centres of P 3p may depend on it.", "The remaining notes are on the crystal's structure and ground state.", "Another structure of this formula, one from the Materials Project in space group P1, lies 29 meV per atom below the crystal."]}, "run_times": {"this_property": ["Our DFT code, r²SCAN+U single point with density of states (52 atoms, 4×4×4 k-mesh, 392-point k-mesh for the density of states, spin-polarised): 10 min on 16 vCPUs (AMD EPYC)."]}}